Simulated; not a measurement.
{"formula": "Sc(SeH)Se", "space_group": "Pmn2_1", "property": "electric field gradients and quadrupole couplings", "method": {"name": "r²SCAN+rVV10", "program": "dft", "known_error": "In our tests on 74 crystals, 83 quadrupole couplings of various elements lay typically 10% from the measured ones, and within 25% four times in five, though small ones can be far off."}, "notes": ["The gradients are for atoms at rest. Vzz is the tensor's principal value of largest size. A coupling is the size of eQVzz/h, for the isotope's tabulated quadrupole moment Q (Stone, IAEA, INDC(NDS)-0833, 2021). A site's number counts its element's sites in the structure's order.", "Our tests had no ²H."], "caution": "The crystal's structure or ground state is in some doubt; see the notes after the results.", "values": {"sites": {"Sc": {"Vzz_1e21_V_per_m2": 1.2, "asymmetry": 0.23, "Vzz_axis": "towards a neighbouring Se", "isotope": "45Sc", "quadrupole_coupling_size_MHz": 6.38, "highest_NQR_line_MHz": 1.36}, "H": {"Vzz_1e21_V_per_m2": 1.7, "asymmetry": 0.0, "isotope": "2H", "quadrupole_coupling_size_MHz": 0.118, "highest_NQR_line_MHz": 0.088}, "Se1": {"Vzz_1e21_V_per_m2": 2.25, "asymmetry": 0.78}, "Se2": {"Vzz_1e21_V_per_m2": 32.4, "asymmetry": 0.04}}}, "structure": {"cell": {"a": 3.888, "b": 8.125, "c": 5.332}, "sites": [["Sc", "2a", 0, 0.1236, 0], ["H", "2a", 0, 0.5976, 0.2638], ["Se", "2a", 0, 0.1143, 0.5012], ["Se", "2a", 0, 0.6434, 0.5306]], "relaxed_in": "r²SCAN+rVV10", "starting_structure": "a calculated one from the Alexandria database"}, "ground_state": {"method": "r²SCAN+rVV10", "program": "dft", "energy_above_hull_meV_per_atom": 17, "magnetic_order": "none"}, "notes_on_the_results": {"notes": ["The remaining notes are on the crystal's structure and ground state.", "At its size, the gap in r²SCAN+rVV10 is typically 20 to 40% too narrow, by our tests, and can be under half the real one."]}, "run_times": {"this_property": ["r²SCAN+rVV10 single point with electric field gradients (8 atoms, 210 k-points): 12 s on 4 vCPUs (AMD EPYC)."]}}